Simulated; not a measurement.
{"series": "HfO2 with 2n Sc on cation sites and n anion vacancies, in a cell of 32 formula units, stress-free", "what_changes": "the number n", "about": "These values are gathered from the members' own records, and the series may have further members that aren't given here. A pair of members is compared in the methods that have both. The methods disagree on it if two put it in opposite orders, each by more than any stated margin, and it's otherwise too close to tell if one is within that margin. Signs are counted likewise. A percentage is null where the mean size is within the margin. Agreement between methods doesn't show that they're right.", "quantities": [{"quantity": "the monoclinic (P2₁/c) phase's energy over the polar phase's, in meV per formula unit", "methods_and_checks": ["DFT, from structures that the learned potential PET-MAD proposed. Each semilocal functional has its own relaxations, and any other method is a single point on those of r²SCAN+rVV10. The nearest checks against measurements follow, for r²SCAN+rVV10. The tetragonal phase's energy over the monoclinic's at 0 K, against the heats of that change in hot HfO2 and ZrO2: 28% too high on 2 values (mark 30%); the change is 98% off. This missed our marks. Whether the dopants with which one lab found a high remanent polarisation (Y, La, Sr, Ba, Nd, Sm and Er) favour polar over monoclinic HfO2, at 6.25%, more than those with a low one (Al, Ga, In, Mg, Co and Ni): 42 of 42 pairs go the right way. This met our marks. The order within either group wasn't tested. Which way HfO2's phases move with more Y, Sr, Ba, Mg or Ce, against experiment: 5 of 6 go the right way. This met our marks. The wrong one is Mg's."], "members": [{"member": "n = 0 (Hf32O64)", "r²SCAN+rVV10": -44.2, "r²SCAN": -61.7, "PBEsol": -60.8, "LDA": -49.6, "HSE06": -69.3, "RPA@r²SCAN": -45.1}, {"member": "n = 1 (Hf30Sc2O63)", "r²SCAN+rVV10": -45.5, "r²SCAN": -62.1, "PBEsol": -60.6, "LDA": -49.7, "HSE06": -70.4}, {"member": "n = 2 (Hf28Sc4O62)", "r²SCAN": -58.5, "PBEsol": -56.6, "HSE06": -67.2}, {"member": "n = 3 (Hf26Sc6O61)", "note": "Its own record lists a doubt. The cell that is listed as the polar phase is strongly distorted, and lies 29% of the way to the tetragonal phase. Of two searches for the stress-free polar phase, before any neutral vacancy was added, the less distorted cell was kept, which lay 29% of the way to another phase or variant. The other, at 36%, was 6 meV per formula unit lower in r²SCAN+rVV10.", "r²SCAN": -62.0, "PBEsol": -60.3, "LDA": -45.7, "HSE06": -71.4}]}, {"quantity": "the tetragonal (P4₂/nmc) phase's energy over the polar phase's, in meV per formula unit", "methods_and_checks": ["DFT, from structures that the learned potential PET-MAD proposed. Each semilocal functional has its own relaxations, and any other method is a single point on those of r²SCAN+rVV10. The nearest checks against measurements follow, for r²SCAN+rVV10. The tetragonal phase's energy over the monoclinic's at 0 K, against the heats of that change in hot HfO2 and ZrO2: 28% too high on 2 values (mark 30%); the change is 98% off. This missed our marks. Whether the dopants with which one lab found a high remanent polarisation (Y, La, Sr, Ba, Nd, Sm and Er) favour polar over monoclinic HfO2, at 6.25%, more than those with a low one (Al, Ga, In, Mg, Co and Ni): 42 of 42 pairs go the right way. This met our marks. The order within either group wasn't tested. Which way HfO2's phases move with more Y, Sr, Ba, Mg or Ce, against experiment: 5 of 6 go the right way. This met our marks. The wrong one is Mg's."], "members": [{"member": "n = 0 (Hf32O64)", "r²SCAN+rVV10": 81.3, "r²SCAN": 82.7, "PBEsol": 75.3, "LDA": 68.3, "HSE06": 77.2, "RPA@r²SCAN": 74.4}, {"member": "n = 1 (Hf30Sc2O63)", "note": "Its own record lists a doubt. Of the Hf and Zr that could have eight bonds in the tetragonal cell, fewer keep them in r²SCAN (50%) than in r²SCAN+rVV10 (100%). So that cell has distorted there, and part of the difference between the functionals is one of structure.", "r²SCAN+rVV10": 56.8, "PBEsol": 53.5, "LDA": 43.5, "HSE06": 55.4}, {"member": "n = 2 (Hf28Sc4O62)", "note": "Its own record lists a doubt. The cell that is listed as tetragonal is so only on average. It has distorted with the cell's own period, and only 67% of the Hf and Zr that could have eight bonds keep them. An undistorted tetragonal phase would lie higher.", "r²SCAN": 15.5, "PBEsol": 9.7, "HSE06": 11.1}, {"member": "n = 3 (Hf26Sc6O61)", "note": "In r²SCAN+rVV10 the tetragonal cell is nearer to the cubic phase than to the tetragonal one. Its own record lists a doubt. The cell that is listed as the polar phase is strongly distorted, and lies 29% of the way to the tetragonal phase. Of two searches for the stress-free polar phase, before any neutral vacancy was added, the less distorted cell was kept, which lay 29% of the way to another phase or variant. The other, at 36%, was 6 meV per formula unit lower in r²SCAN+rVV10. The cell that is listed as tetragonal is so only on average. It has distorted with the cell's own period, and only 31% of the Hf and Zr that could have eight bonds keep them. An undistorted tetragonal phase would lie higher.", "r²SCAN": -31.9, "PBEsol": -35.2, "LDA": -44.2, "HSE06": -31.9}]}, {"quantity": "the polar phase's gap, in eV", "methods_and_checks": ["DFT, from structures that the learned potential PET-MAD proposed. Each semilocal functional has its own relaxations, and any other method is a single point on those of r²SCAN+rVV10. The gap counts a defect's level. The nearest checks against measurements follow. The HSE06 gap, against a film of Hf0.5Zr0.5O2: 6% too high on 1 value (mark 10%). This met our marks."], "members": [{"member": "n = 0 (Hf32O64)", "r²SCAN+rVV10": 4.98, "r²SCAN": 4.98, "PBEsol": 4.38, "LDA": 4.37, "HSE06": 6.14, "G₀W₀@r²SCAN": 6.47}, {"member": "n = 1 (Hf30Sc2O63)", "r²SCAN+rVV10": 3.9, "r²SCAN": 3.99, "PBEsol": 3.52, "LDA": 3.46, "HSE06": 5.06}, {"member": "n = 2 (Hf28Sc4O62)", "r²SCAN+rVV10": 4.3, "r²SCAN": 4.36, "PBEsol": 3.81, "LDA": 3.79, "HSE06": 5.41}, {"member": "n = 3 (Hf26Sc6O61)", "note": "Its own record lists a doubt. The cell that is listed as the polar phase is strongly distorted, and lies 29% of the way to the tetragonal phase. Of two searches for the stress-free polar phase, before any neutral vacancy was added, the less distorted cell was kept, which lay 29% of the way to another phase or variant. The other, at 36%, was 6 meV per formula unit lower in r²SCAN+rVV10.", "r²SCAN+rVV10": 4.31, "r²SCAN": 4.31, "PBEsol": 3.81, "LDA": 3.9, "HSE06": 5.47}], "agreement": {"margin": 0.03, "all methods": {"on_each_member's_sign": {"agree": 4, "disagree": 0}, "on_each_pair's_order": {"agree": 5, "disagree": 1}}, "r²SCAN against r²SCAN+rVV10": {"on_each_member's_sign": {"agree": 4, "disagree": 0}, "on_each_pair's_order": {"agree": 5, "disagree": 0, "too_close_to_tell": 1}, "mean_difference": 0.0375, "mean_absolute_difference_as_percent_of_the_mean_size": 0.9, "mean_absolute_difference_in_changes_between_members_as_percent_of_their_mean_size": 10.2}, "PBEsol against r²SCAN+rVV10": {"on_each_member's_sign": {"agree": 4, "disagree": 0}, "on_each_pair's_order": {"agree": 5, "disagree": 0, "too_close_to_tell": 1}, "mean_difference": -0.492, "mean_absolute_difference_as_percent_of_the_mean_size": 11.3, "mean_absolute_difference_in_changes_between_members_as_percent_of_their_mean_size": 20.6}, "LDA against r²SCAN+rVV10": {"on_each_member's_sign": {"agree": 4, "disagree": 0}, "on_each_pair's_order": {"agree": 5, "disagree": 0, "too_close_to_tell": 1}, "mean_difference": -0.492, "mean_absolute_difference_as_percent_of_the_mean_size": 11.3, "mean_absolute_difference_in_changes_between_members_as_percent_of_their_mean_size": 20.6}, "HSE06 against r²SCAN+rVV10": {"on_each_member's_sign": {"agree": 4, "disagree": 0}, "on_each_pair's_order": {"agree": 5, "disagree": 0, "too_close_to_tell": 1}, "mean_difference": 1.15, "mean_absolute_difference_as_percent_of_the_mean_size": 26.2, "mean_absolute_difference_in_changes_between_members_as_percent_of_their_mean_size": 4.6}}}, {"quantity": "the barrier to uniform reversal by the tetragonal structure, in meV per formula unit", "methods_and_checks": ["DFT, from structures that the learned potential PET-MAD proposed. Each semilocal functional has its own relaxations, and any other method is a single point on those of r²SCAN+rVV10. A barrier is its top over the starting state, so it leaves out the larger climb from any lower structure on the way. Barriers have no measured values. The nearest checks against measurements follow, for r²SCAN+rVV10. The steepest slope of a uniform reversal's energy against its polarisation, on the route where it's least, against the coercive fields along c of (111) HfO2 films with Ce, Y or Zr: 7.7 times as large on 5 values (mark 50%). This missed our marks. Films switch by nuclei and moving walls."], "members": [{"member": "n = 0 (Hf32O64)", "r²SCAN+rVV10": 85.6, "r²SCAN": 84.6, "PBEsol": 79.8, "LDA": 78.9, "HSE06": 80.2, "RPA@r²SCAN": 83.9}, {"member": "n = 1 (Hf30Sc2O63)", "r²SCAN+rVV10": 66.5, "r²SCAN": 67.4, "PBEsol": 62.4, "LDA": 59.3, "HSE06": 62.7}, {"member": "n = 2 (Hf28Sc4O62)", "r²SCAN+rVV10": 58.2, "r²SCAN": 60.3, "PBEsol": 55.5, "LDA": 49.7, "HSE06": 56.9}, {"member": "n = 3 (Hf26Sc6O61)", "note": "No value, as the reversed state relaxed to a structure nearer to the tetragonal phase."}], "agreement": {"margin": 2.0, "all methods": {"on_each_member's_sign": {"agree": 3, "disagree": 0}, "on_each_pair's_order": {"agree": 3, "disagree": 0}}, "r²SCAN against r²SCAN+rVV10": {"on_each_member's_sign": {"agree": 3, "disagree": 0}, "on_each_pair's_order": {"agree": 3, "disagree": 0}, "mean_difference": 0.667, "mean_absolute_difference_as_percent_of_the_mean_size": 1.9, "mean_absolute_difference_in_changes_between_members_as_percent_of_their_mean_size": 11.3}, "PBEsol against r²SCAN+rVV10": {"on_each_member's_sign": {"agree": 3, "disagree": 0}, "on_each_pair's_order": {"agree": 3, "disagree": 0}, "mean_difference": -4.2, "mean_absolute_difference_as_percent_of_the_mean_size": 6.0, "mean_absolute_difference_in_changes_between_members_as_percent_of_their_mean_size": 11.3}, "LDA against r²SCAN+rVV10": {"on_each_member's_sign": {"agree": 3, "disagree": 0}, "on_each_pair's_order": {"agree": 3, "disagree": 0}, "mean_difference": -7.47, "mean_absolute_difference_as_percent_of_the_mean_size": 10.7, "mean_absolute_difference_in_changes_between_members_as_percent_of_their_mean_size": 6.6}, "HSE06 against r²SCAN+rVV10": {"on_each_member's_sign": {"agree": 3, "disagree": 0}, "on_each_pair's_order": {"agree": 3, "disagree": 0}, "mean_difference": -3.5, "mean_absolute_difference_as_percent_of_the_mean_size": 5.0, "mean_absolute_difference_in_changes_between_members_as_percent_of_their_mean_size": 15.0}}}, {"quantity": "the barrier to uniform reversal across the cation planes, in meV per formula unit", "methods_and_checks": ["DFT, from structures that the learned potential PET-MAD proposed. Each semilocal functional has its own relaxations, and any other method is a single point on those of r²SCAN+rVV10. A barrier is its top over the starting state, so it leaves out the larger climb from any lower structure on the way. Barriers have no measured values. The nearest checks against measurements follow, for r²SCAN+rVV10. The steepest slope of a uniform reversal's energy against its polarisation, on the route where it's least, against the coercive fields along c of (111) HfO2 films with Ce, Y or Zr: 7.7 times as large on 5 values (mark 50%). This missed our marks. Films switch by nuclei and moving walls."], "members": [{"member": "n = 0 (Hf32O64)", "r²SCAN+rVV10": 167.7, "r²SCAN": 182.0, "PBEsol": 170.5, "LDA": 166.2, "HSE06": 200.1, "RPA@r²SCAN": 180.2}, {"member": "n = 1 (Hf30Sc2O63)", "r²SCAN+rVV10": 166.3, "r²SCAN": 177.5, "PBEsol": 166.0, "LDA": 162.6, "HSE06": 193.8}, {"member": "n = 2 (Hf28Sc4O62)", "r²SCAN+rVV10": 163.7, "r²SCAN": 170.8, "PBEsol": 159.3, "LDA": 161.2, "HSE06": 185.7}, {"member": "n = 3 (Hf26Sc6O61)", "note": "No value, as the reversed state relaxed to a structure nearer to the tetragonal phase."}], "agreement": {"margin": 2.0, "all methods": {"on_each_member's_sign": {"agree": 3, "disagree": 0}, "on_each_pair's_order": {"agree": 1, "disagree": 0, "too_close_to_tell": 2}}, "r²SCAN against r²SCAN+rVV10": {"on_each_member's_sign": {"agree": 3, "disagree": 0}, "on_each_pair's_order": {"agree": 2, "disagree": 0, "too_close_to_tell": 1}, "mean_difference": 10.9, "mean_absolute_difference_as_percent_of_the_mean_size": 6.6, "mean_absolute_difference_in_changes_between_members_as_percent_of_their_mean_size": 180.0}, "PBEsol against r²SCAN+rVV10": {"on_each_member's_sign": {"agree": 3, "disagree": 0}, "on_each_pair's_order": {"agree": 2, "disagree": 0, "too_close_to_tell": 1}, "mean_difference": -0.633, "mean_absolute_difference_as_percent_of_the_mean_size": 1.5, "mean_absolute_difference_in_changes_between_members_as_percent_of_their_mean_size": 180.0}, "LDA against r²SCAN+rVV10": {"on_each_member's_sign": {"agree": 3, "disagree": 0}, "on_each_pair's_order": {"agree": 1, "disagree": 0, "too_close_to_tell": 2}, "mean_difference": -2.57, "mean_absolute_difference_as_percent_of_the_mean_size": 1.5, "mean_absolute_difference_in_changes_between_members_as_percent_of_their_mean_size": 55.0}, "HSE06 against r²SCAN+rVV10": {"on_each_member's_sign": {"agree": 3, "disagree": 0}, "on_each_pair's_order": {"agree": 2, "disagree": 0, "too_close_to_tell": 1}, "mean_difference": 27.3, "mean_absolute_difference_as_percent_of_the_mean_size": 16.5, "mean_absolute_difference_in_changes_between_members_as_percent_of_their_mean_size": 260.0}}}, {"quantity": "the barrier on the lowest free path found, in meV per formula unit", "methods_and_checks": ["DFT, from structures that the learned potential PET-MAD proposed. Each semilocal functional has its own relaxations, and any other method is a single point on those of r²SCAN+rVV10. A barrier is its top over the starting state, so it leaves out the larger climb from any lower structure on the way. On a free path the rows of atoms needn't reverse in step, so its barrier depends on the cell's size. The main method is r²SCAN+rVV10. The other methods have only the saddle that is highest in the main one. Barriers have no measured values. The nearest checks against measurements follow, for r²SCAN+rVV10. The steepest slope of a uniform reversal's energy against its polarisation, on the route where it's least, against the coercive fields along c of (111) HfO2 films with Ce, Y or Zr: 7.7 times as large on 5 values (mark 50%). This missed our marks. Films switch by nuclei and moving walls."], "members": [{"member": "n = 0 (Hf32O64)", "r²SCAN+rVV10": 60.9, "r²SCAN": 65.4, "PBEsol": 60.0, "LDA": 59.7}, {"member": "n = 1 (Hf30Sc2O63)", "r²SCAN+rVV10": 53.4, "r²SCAN": 57.9, "PBEsol": 52.1, "LDA": 50.9, "HSE06": 63.3}, {"member": "n = 2 (Hf28Sc4O62)", "note": "Its own record lists a doubt. In r²SCAN no saddle was found near the free path's top, so it has no value there.", "r²SCAN+rVV10": 36.5, "PBEsol": 34.0, "LDA": 24.9, "HSE06": 36.2}, {"member": "n = 3 (Hf26Sc6O61)", "note": "Not every route had a reversed state to search towards. Its own record lists a doubt. The cell that is listed as the polar phase is strongly distorted, and lies 29% of the way to the tetragonal phase. Of two searches for the stress-free polar phase, before any neutral vacancy was added, the less distorted cell was kept, which lay 29% of the way to another phase or variant. The other, at 36%, was 6 meV per formula unit lower in r²SCAN+rVV10.", "r²SCAN": 44.8, "PBEsol": 46.3, "LDA": 52.5, "HSE06": 45.0}]}, {"quantity": "the polarisation that reverses by the tetragonal structure, in μC/cm²", "methods_and_checks": ["DFT, from structures that the learned potential PET-MAD proposed. Each semilocal functional has its own relaxations, and any other method is a single point on those of r²SCAN+rVV10. The nearest checks against measurements follow, for r²SCAN+rVV10. The polarisation by the tetragonal route, against spontaneous ones inferred from Y-doped HfO2 films: 12% off on 3 values (mark 20%). This met our marks. That polarisation, against √3 times the remanent one of (111) HfO2 films with Ce, Y or Zr: 2.1 times as large on 5 values (mark 20%); the changes are 46% off; 2 of 2 go the right way. This missed our marks. A remanent value counts only the part of a film that is polar and switches."], "members": [{"member": "n = 0 (Hf32O64)", "r²SCAN+rVV10": 53.9, "PBEsol": 54.4, "LDA": 56.9}, {"member": "n = 1 (Hf30Sc2O63)", "r²SCAN+rVV10": 50.3, "r²SCAN": 48.7, "PBEsol": 50.7, "LDA": 53.0}, {"member": "n = 2 (Hf28Sc4O62)", "r²SCAN+rVV10": 43.2, "r²SCAN": 42.2, "PBEsol": 43.9, "LDA": 45.6}, {"member": "n = 3 (Hf26Sc6O61)", "note": "No value, as the reversed state relaxed to a structure nearer to the tetragonal phase."}]}, {"quantity": "the polarisation that reverses across the cation planes, in μC/cm²", "methods_and_checks": ["DFT, from structures that the learned potential PET-MAD proposed. Each semilocal functional has its own relaxations, and any other method is a single point on those of r²SCAN+rVV10. The nearest checks against measurements follow, for r²SCAN+rVV10. The polarisation by the tetragonal route, against spontaneous ones inferred from Y-doped HfO2 films: 12% off on 3 values (mark 20%). This met our marks. That polarisation, against √3 times the remanent one of (111) HfO2 films with Ce, Y or Zr: 2.1 times as large on 5 values (mark 20%); the changes are 46% off; 2 of 2 go the right way. This missed our marks. A remanent value counts only the part of a film that is polar and switches."], "members": [{"member": "n = 0 (Hf32O64)", "r²SCAN+rVV10": 68.2, "r²SCAN": 69.3, "PBEsol": 67.7, "LDA": 67.4}, {"member": "n = 1 (Hf30Sc2O63)", "r²SCAN+rVV10": 67.5, "r²SCAN": 68.5, "PBEsol": 67.2, "LDA": 67.0}, {"member": "n = 2 (Hf28Sc4O62)", "r²SCAN+rVV10": 69.9, "r²SCAN": 70.4, "PBEsol": 69.4, "LDA": 69.7}, {"member": "n = 3 (Hf26Sc6O61)", "note": "No value, as the reversed state relaxed to a structure nearer to the tetragonal phase."}], "agreement": {"margin": 0.3, "all methods": {"on_each_member's_sign": {"agree": 3, "disagree": 0}, "on_each_pair's_order": {"agree": 3, "disagree": 0}}, "r²SCAN against r²SCAN+rVV10": {"on_each_member's_sign": {"agree": 3, "disagree": 0}, "on_each_pair's_order": {"agree": 3, "disagree": 0}, "mean_difference": 0.867, "mean_absolute_difference_as_percent_of_the_mean_size": 1.3, "mean_absolute_difference_in_changes_between_members_as_percent_of_their_mean_size": 25.0}, "PBEsol against r²SCAN+rVV10": {"on_each_member's_sign": {"agree": 3, "disagree": 0}, "on_each_pair's_order": {"agree": 3, "disagree": 0}, "mean_difference": -0.433, "mean_absolute_difference_as_percent_of_the_mean_size": 0.6, "mean_absolute_difference_in_changes_between_members_as_percent_of_their_mean_size": 8.3}, "LDA against r²SCAN+rVV10": {"on_each_member's_sign": {"agree": 3, "disagree": 0}, "on_each_pair's_order": {"agree": 3, "disagree": 0}, "mean_difference": -0.5, "mean_absolute_difference_as_percent_of_the_mean_size": 0.7, "mean_absolute_difference_in_changes_between_members_as_percent_of_their_mean_size": 25.0}}}]}